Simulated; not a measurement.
{"formula": "Sc4Fe3In16", "space_group": "P4/mmm", "property": "electric field gradients and quadrupole couplings", "method": {"name": "r²SCAN", "program": "dft", "known_error": "In our tests on 74 crystals, none a known magnet or with a U, 83 quadrupole couplings lay typically 10% from the measured ones, but small ones can be far off, and in four salts with nearly degenerate d orbitals Fe's Mössbauer splittings were mostly 1.6 to 3 times too large."}, "notes": ["The gradients are for atoms at rest. Vzz is the tensor's principal value of largest size. A coupling is the size of eQVzz/h, for the isotope's tabulated quadrupole moment Q (Stone, IAEA, INDC(NDS)-0833, 2021). A site's number counts its element's sites in the structure's order.", "Spin–orbit coupling is left out, which can move the gradients at and beside In. In our tests it moved some heavy elements' by next to nothing, and Bi's in Bi₂Se₃ by over half.", "The remaining notes are on the crystal's structure and ground state.", "r²SCAN puts the magnetic metals Cr, Fe and Co too low in energy beside many of their compounds, so one that has been made can seem unstable, most of all where that element is among its competing phases.", "r²SCAN can give a metal moments that are too large, or that the real one lacks, and can choose the wrong order."], "caution": "Some of these results are doubtful; see the notes after them.", "structure": {"cell": {"a": 6.488, "c": 11.986}, "sites": [["Sc", "4i", 0, 0.5, 0.1912], ["Fe", "1a", 0, 0, 0], ["Fe", "2e", 0, 0.5, 0.5], ["In", "2g", 0, 0, 0.2116], ["In", "2h", 0.5, 0.5, 0.1948], ["In", "4j", 0.2744, 0.2744, 0], ["In", "8r", 0.2518, 0.2518, 0.3759]], "relaxed_in": "r²SCAN", "starting_structure": "a guess, made by putting other elements into a known structure and scaling its cell"}, "values": {"sites": {"Sc": {"Vzz_1e21_V_per_m2": 0.89, "asymmetry": 0.68, "isotope": "45Sc", "quadrupole_coupling_size_MHz": 4.72, "highest_NQR_line_MHz": 0.961}, "Fe1": {"Vzz_1e21_V_per_m2": -2.01, "asymmetry": 0.0}, "Fe2": {"Vzz_1e21_V_per_m2": -1.8, "asymmetry": 0.74}, "In1": {"Vzz_1e21_V_per_m2": -3.67, "asymmetry": 0.13, "Vzz_axis": "along c (towards a neighbouring Fe)", "isotope": "115In", "quadrupole_coupling_size_MHz": 68.6, "highest_NQR_line_MHz": 11.4}, "In2": {"Vzz_1e21_V_per_m2": 9.39, "asymmetry": 0.04, "Vzz_axis": "along c", "isotope": "115In", "quadrupole_coupling_size_MHz": 175, "highest_NQR_line_MHz": 29.2}, "In3": {"Vzz_1e21_V_per_m2": 4.67, "asymmetry": 0.34, "Vzz_axis": "along c", "isotope": "115In", "quadrupole_coupling_size_MHz": 87.1, "highest_NQR_line_MHz": 14.4}, "In4": {"Vzz_1e21_V_per_m2": 16.0, "asymmetry": 0.32, "Vzz_axis": "at right angles to c", "isotope": "115In", "quadrupole_coupling_size_MHz": 299, "highest_NQR_line_MHz": 49.5}}}, "ground_state": {"method": "r²SCAN", "program": "dft", "energy_above_hull_meV_per_atom": 110, "magnetic_order": "antiferromagnetic"}, "notes_on_the_results": {"notes": ["By Löwdin's projections, In2's p orbital along the axis of Vzz holds 0.61 electrons, and the two across it 0.79 each on average; In3's p orbital along the axis of Vzz holds 0.75 electrons, and the two across it 0.75 each on average; In4's p orbital along the axis of Vzz holds 0.57 electrons, and the two across it 0.81 each on average. These counts move charge from anions to cations, so they compare only between sites with like neighbours, and to about 0.03 electron. In our tests such counts followed large changes of a gradient, but not always those of about 10%.", "At Sc, Fe1 and Fe2, a coarser mesh of k-points may change the gradient by up to a quarter, or by 0.04 × 10²¹ V/m² where it is small.", "The gradients are those of the magnetic state, whose order, uneven filling of the orbitals or slight distortion can give a site a gradient or an asymmetry that the structure's symmetry forbids. Where it makes a site's atoms differ, the largest is given. Vzz runs from +0.77 to +0.89 at Sc. An NQR line leaves out the hyperfine field of that order, which would split it.", "The remaining notes are on the crystal's structure and ground state.", "In its magnetic order, a distortion shifts atoms by up to 0.01 Å, which is averaged out in the structure that is given."]}, "run_times": {"this_property": ["r²SCAN single point with electric field gradients, 2 runs (46 atoms, spin-polarised): 81 s (50 k-points) and 3.2 min (128 k-points) on 16 vCPUs (AMD EPYC).", "r²SCAN single point (46 atoms, 128 k-points, spin-polarised): 9.9 min on 16 vCPUs (Intel Xeon).", "Together these used 3.9 vCPU-hours."]}}